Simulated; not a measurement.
{"formula": "Ca5(BO3)3F", "space_group": "Cm", "property": "the band gap as a Kohn–Sham gap plus an explicit derivative discontinuity", "method": {"name": "the GLLB-SC potential, starting from the crystal as relaxed in r²SCAN", "program": "GPAW 26.7.0", "run_in": "GLLB-SC", "in_general": "Kuisma and colleagues' potential (2010) models exact exchange, and jumps when an electron is added. It runs self-consistently on the ground state's structure, in any antiferromagnetic order, without spin–orbit coupling. Against measured gaps (Tran and Blaha's list, 2017), at measured cells, ours err by 0.35 eV without bias for 29 common s–p semiconductors. They average 0.8 eV too high for 19 wide-gap insulators, and 0.9 too low for four copper(I) compounds. GPAW gives the levels and the discontinuity, and our own scripts find the band edges. Any check in JDFTx uses pseudopotentials from an atomic solver of our own, since it can't read GPAW's files."}, "values": {"band_gap_in_GLLB-SC_in_eV": 8.24, "excess_of_the_least_direct_gap_over_the_band_gap_in_GLLB-SC_in_eV": 0}, "structure": {"cell": {"a": 8.122, "b": 16.041, "c": 3.534, "beta": 100.77}, "sites": [["Ca", "2a", 0, 0, 0], ["Ca", "4b", 0.112, 0.3824, 0.2933], ["Ca", "4b", 0.235, 0.1783, 0.6357], ["B", "2a", 0.3542, 0, 0.6758], ["B", "4b", 0.4194, 0.304, 0.0495], ["O", "2a", 0.1822, 0, 0.5869], ["O", "4b", 0.0569, 0.1453, 0.06], ["O", "4b", 0.2639, 0.3272, 0.8476], ["O", "4b", 0.4321, 0.2282, 0.2368], ["O", "4b", 0.4413, 0.0742, 0.7212], ["F", "2a", 0.7952, 0, 0.3928]], "relaxed_in": "r²SCAN", "starting_structure": "a measured one from the Crystallography Open Database"}, "notes_on_the_results": {"notes": ["Band gap in GLLB-SC, by GPAW, on the structure that r²SCAN gave: 8.24 eV, direct, at Γ.", "The Kohn–Sham levels lie 5.96 eV apart, and the derivative discontinuity raises the empty ones by 2.28 eV.", "Band gap in r²SCAN itself, by our DFT code in the ground state: 4.91 eV, direct, at Γ."]}, "run_times": {"this_calculation": ["GPAW, GLLB-SC ground state and band-edge search (18 atoms, 48 k-points): 9.0 min on 16 vCPUs (AMD EPYC)."]}}